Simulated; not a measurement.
{"formula": "SrMgAsF", "space_group": "P4/nmm", "property": "orbital make-up of the electronic states", "method": {"name": "r²SCAN, with Löwdin's projections of the states", "program": "our DFT code", "known_error": "In our tests on 61 crystals, our DFT code and VASP agreed within 0.05 eV on a centre and 1 point on a share nine times in ten, but another choice of orbitals often changes a share by 10 to 60% of itself, and typically moves a centre by 0.1 eV, or by 0.3 for an early metal's d and 0.7 for a metal's p."}, "notes": ["Our DFT code projects the states on free atoms' orbitals, made orthogonal by Löwdin's method, and our own script averages over energy, so counts and shares are approximate.", "A shell's centre is the mean energy of the middle 80% of its filled states, over all its element's atoms, and its marks are the means around their 10% and 90% points. Its count includes its share of the bonds, so a formally empty shell has one too.", "What a shell has below the lowest energy that is counted, as in the 2s bands of N, O and F, is left out, so its count can be short.", "Energies are from the valence-band top, and states are counted down to −12 eV, or −17 for As 4s. A shell may have gaps between its marks, so its centre is a mean and needn't be a level. Weight in a distant band can pull a mark far out, and the centre too.", "The shares of the highest filled and the lowest empty state are means over any states that are degenerate with them. Those within 0.3 eV can differ, since a flatter band nearby can outweigh that state.", "The empty d shell of Sr is projected on for the shares, and not for the counts.", "The d shell of Sr is wide enough to take in part of the neighbours' states, so its weight in the filled states can be too high.", "The remaining notes are on the crystal's structure and ground state.", "The gap in r²SCAN is typically 20 to 30% too narrow, by our tests."], "caution": "Some of these results are doubtful; see the notes after them.", "values": {"filled_shells": {"As 4s": {"electrons_per_atom": 1.8, "centre_eV": -9.7, "lower_mark_eV": -10.2, "upper_mark_eV": -7.3}, "As 4p": {"electrons_per_atom": 5.0, "centre_eV": -1.48, "lower_mark_eV": -3.2, "upper_mark_eV": -0.4}, "F 2p": {"electrons_per_atom": 5.8, "centre_eV": -5.58, "lower_mark_eV": -6.0, "upper_mark_eV": -5.1}}, "shares_within_0.3_eV_of_the_valence_band_top_percent": {"As 4p": 89, "Sr 4d": 7, "F 2p": 1, "the rest": 3}, "shares_within_0.3_eV_of_the_conduction_band_bottom_percent": {"Sr 4d": 33, "As 4p": 2, "As 4s": 2, "F 2p": 1, "the rest": 62}, "shares_of_the_highest_filled_state_percent": {"As 4p": 91, "Sr 4d": 7, "F 2p": 1, "the rest": 2}, "shares_of_the_lowest_empty_state_percent": {"Sr 4d": 31, "As 4s": 2, "F 2p": 1, "As 4p": 1, "the rest": 65}}, "structure": {"origin_choice": 2, "cell": {"a": 4.261, "c": 9.153}, "sites": [["Sr", "2c", 0.25, 0.25, 0.3567], ["Mg", "2a", 0.75, 0.25, 0], ["As", "2c", 0.25, 0.25, 0.8263], ["F", "2b", 0.75, 0.25, 0.5]], "relaxed_in": "r²SCAN", "starting_structure": "a calculated one, made by putting other elements into a structure from the Materials Project or the Crystallography Open Database and relaxing it with the learned potential PET-OMat"}, "ground_state": {"method": "r²SCAN", "program": "our DFT code", "energy_above_hull_meV_per_atom": 19, "magnetic_order": "none"}, "notes_on_the_results": {"notes": ["The rest of the states lies in shells that aren't named, such as most elements' outer s, or in no orbital, as between the atoms. At the conduction-band bottom it is so large that the named shells are a poor description. Most metals' empty p shells aren't projected on, so their neighbours' counts and shares take in part of that weight."]}, "run_times": {"this_property": ["Our DFT code, r²SCAN single point with density of states, 2 runs (8 atoms, 108 k-points, 1,014-point k-mesh for the density of states): 7 to 8 s each on 16 vCPUs (AMD EPYC).", "Of these, the runs added for the analysis of the shells (methods run: r²SCAN) used 1.9 vCPU-minutes.", "Of these, the runs added for the analysis of the band edges (methods run: r²SCAN) used 2.1 vCPU-minutes.", "A calculation may also rest on runs that weren't added for it."]}}